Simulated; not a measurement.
{"formula": "LaMgNiCd", "space_group": "Cmc2_1", "property": "electric field gradients and quadrupole couplings", "method": {"name": "r²SCAN", "program": "our DFT code", "known_error": "In our tests on 74 crystals, 83 quadrupole couplings of various elements lay typically 10% from the measured ones, and within 25% four times in five, though small ones can be far off."}, "notes": ["The gradients are for atoms at rest. Vzz is the tensor's principal value of largest size. A coupling is the size of eQVzz/h, for the isotope's tabulated quadrupole moment Q (Stone, IAEA, INDC(NDS)-0833, 2021).", "The gradient at Ni is less sure than the known error says. In our repeats of gradients over 0.3 × 10²¹ V/m² that passed our other checks, our DFT code's and VASP's sizes differed by over a quarter at 17 of 48 sites of Ni and 12 of 44 of Ir, against 4% of all others."], "caution": "Some of these results are doubtful; see the notes after them.", "values": {"sites": {"La": {"Vzz_1e21_V_per_m2": -5.79, "asymmetry": 0.5, "Vzz_axis": "along a", "isotope": "139La", "quadrupole_coupling_size_MHz": 28.9, "highest_NQR_line_MHz": 6.03}, "Mg": {"Vzz_1e21_V_per_m2": 0.59, "asymmetry": 0.26, "isotope": "25Mg", "quadrupole_coupling_size_MHz": 2.84, "highest_NQR_line_MHz": 0.84}, "Ni": {"Vzz_1e21_V_per_m2": 8.72, "asymmetry": 0.13, "isotope": "61Ni", "quadrupole_coupling_size_MHz": 34.2, "highest_NQR_line_MHz": 17.1}, "Cd": {"Vzz_1e21_V_per_m2": -2.8, "asymmetry": 0.24}}}, "structure": {"cell": {"a": 4.363, "b": 9.851, "c": 8.114}, "sites": [["La", "4a", 0, 0.0523, 0], ["Mg", "4a", 0, 0.3391, 0.1997], ["Ni", "4a", 0, 0.2134, 0.5053], ["Cd", "4a", 0, 0.3487, 0.8022]], "relaxed_in": "r²SCAN", "starting_structure": "a calculated one from the Open Quantum Materials Database"}, "ground_state": {"method": "r²SCAN", "program": "our DFT code", "energy_above_hull_meV_per_atom": 4, "magnetic_order": "none"}, "notes_on_the_results": {"notes": ["At Mg, Ni and Cd, a coarser mesh of k-points may change the gradient by up to a quarter, or by 0.04 × 10²¹ V/m² where it is small."]}, "run_times": {"this_property": ["Our DFT code, r²SCAN single point with electric field gradients, 2 runs (8 atoms): 23 s (1,080 k-points) and 73 s (2,400 k-points) on 16 vCPUs (Intel Xeon)."]}}